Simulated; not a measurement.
{"formula": "CaTaO2N", "space_group": "Pmc2_1", "property": "Seebeck coefficient against doping and temperature", "of": {"carriers": "holes"}, "method": {"name": "Boltzmann equation at a constant relaxation time, on HSE06's bands with spin–orbit coupling, as our own script fitted them to its levels and r²SCAN's", "program": "The DFT code and BoltzTraP2 26.3.1", "known_error": "In our only tests with gaps over 1 eV in r²SCAN, on three oxides and TiCoSb, whose gaps reach 2.2 eV, it fell short of all 14 measured coefficients, typically by a third."}, "notes": ["BoltzTraP2 interpolated the bands from 392 k-points that symmetry leaves distinct, and misses further points near the edges by about 1 meV.", "Each mass is that of one parabolic band with as many holes and the same conductivity or Seebeck coefficient.", "While one sign of carrier conducts, the coefficient depends on how the relaxation time changes with energy, and not on its length. The second set of values has scattering in proportion to the density of states, which in doped crystals missed measurements by more, nearly always falling short, and sometimes had the wrong sign.", "The highest power factor is sought among the dopings of 10¹⁷ to 10²¹ per cm³ that give the coefficient the carriers' own sign, and leave the Fermi level within 0.5 eV of the gap.", "Doping only moves the Fermi level in the static crystal's bands, which is crude at 10²¹ per cm³. Phonon drag and polarons are left out, and whether the crystal can be so doped or so heated isn't calculated.", "The remaining notes are on the crystal's structure and ground state.", "The gap in r²SCAN is typically 20 to 30% too narrow, by our tests."], "caution": "Some of these results are doubtful; see the notes after them.", "values": {"net_doping_per_cm3": [1e+18, 1e+19, 1e+20, 1e+21], "seebeck_coefficient_microvolt_per_K": {"300 K": [660, 462, 264, 62], "600 K": [708, 509, 310, 109], "900 K": [738, 539, 341, 142]}, "seebeck_coefficient_with_scattering_by_density_of_states_microvolt_per_K": {"300 K": [659, 462, 272, 84], "600 K": [716, 518, 318, 102], "900 K": [734, 535, 336, 126]}, "seebeck_coefficient_by_axis_microvolt_per_K": {"a": {"300 K": [599, 401, 202, -18], "600 K": [636, 438, 237, 20], "900 K": [664, 467, 267, 72]}, "b": {"300 K": [617, 418, 217, 9], "600 K": [660, 462, 263, 79], "900 K": [703, 504, 307, 127]}, "c": {"300 K": [662, 464, 266, 63], "600 K": [709, 511, 312, 110], "900 K": [739, 540, 342, 143]}}, "conductivity_over_relaxation_time_1e18_per_ohm_m_s": {"300 K": [0.029, 0.29, 2.9, 29], "600 K": [0.029, 0.29, 2.8, 27], "900 K": [0.027, 0.27, 2.7, 26]}, "conductivity_over_relaxation_time_by_axis_1e18_per_ohm_m_s": {"a": {"300 K": [0.0013, 0.013, 0.12, 0.45], "600 K": [0.00075, 0.0075, 0.07, 0.35], "900 K": [0.00051, 0.005, 0.048, 0.28]}, "b": {"300 K": [0.0021, 0.021, 0.2, 0.94], "600 K": [0.0014, 0.014, 0.14, 0.87], "900 K": [0.0011, 0.011, 0.11, 0.83]}, "c": {"300 K": [0.085, 0.85, 8.5, 84], "600 K": [0.084, 0.83, 8.3, 81], "900 K": [0.08, 0.8, 8.0, 76]}}, "fermi_level_below_the_valence_band_top_eV": {"300 K": [-0.14, -0.08, -0.01, 0.1], "600 K": [-0.32, -0.2, -0.08, 0.09], "900 K": [-0.51, -0.33, -0.15, 0.08]}, "conductivity_mass_in_electron_masses": {"300 K": [0.96, 0.96, 0.96, 0.99], "600 K": [0.99, 0.99, 0.99, 1.0], "900 K": [1.0, 1.0, 1.0, 1.1]}, "seebeck_mass_in_electron_masses": {"300 K": [3.6, 3.6, 3.5, 2.1], "600 K": [2.6, 2.6, 2.6, 2.0], "900 K": [2.2, 2.2, 2.2, 1.9]}, "highest_power_factor_over_relaxation_time_1e10_W_per_m_K2_s": {"300 K": 25, "600 K": 40, "900 K": 55}, "doping_at_that_power_factor_per_cm3": {"300 K": 3e+20, "600 K": 4e+20, "900 K": 7e+20}, "seebeck_coefficient_at_that_power_factor_microvolt_per_K": {"300 K": 178, "600 K": 179, "900 K": 178}, "gap_of_these_bands_eV": 2.64}, "structure": {"cell": {"a": 7.788, "b": 5.559, "c": 5.667}, "sites": [["Ca", "2a", 0, 0.2352, 0], ["Ca", "2b", 0.5, 0.2565, 0.0825], ["Ta", "4c", 0.2543, 0.2645, 0.5469], ["O", "2a", 0, 0.329, 0.5475], ["O", "2b", 0.5, 0.1531, 0.5026], ["O", "4c", 0.2034, 0.0378, 0.2348], ["N", "4c", 0.2953, 0.4643, 0.8154]], "relaxed_in": "r²SCAN", "starting_structure": "a calculated one from the Materials Project"}, "ground_state": {"method": "r²SCAN", "program": "dft", "energy_above_hull_meV_per_atom": 1, "magnetic_order": "none"}, "notes_on_the_results": {"notes": ["The bands are r²SCAN's, corrected by a fit to HSE06's own levels at 38 k-points. Near the edges the fit misses a point that is left out of it by about 3 meV, on average.", "The bands have a gap of 2.64 eV, against a gap of 1.96 eV in r²SCAN with spin–orbit coupling.", "Within 0.3 eV of their top, the valence bands have maxima at the zone-boundary point k = (0.5, 0, 0) (one valley) and at the zone-boundary point k = (0.5, 0, 0) (one valley, 0.22 eV lower). Here k is in the reciprocal axes of the conventional cell. Valleys with a barrier of under 15 meV between them count as one.", "The values without an axis are for grains of all orientations side by side. It can conduct under 5% as well along a and along b as it does at best, so the coefficient there is of little use.", "The remaining notes are on the crystal's structure and ground state.", "Learned potentials relaxed some other structures of this formula and put them higher, and DFT didn't calculate them, so one may still be lower."]}, "run_times": {"this_property": ["r²SCAN+SOC single point with band energies, 7 runs (20 atoms, 36 k-points): from 27 s (bands at 8 k-points) to 2.4 min (bands at 84 k-points) on 16 vCPUs, summing to 9.5 min.", "Gaussian-process model of a hybrid's correction to the bands, 3 runs: 2 to 3 s each on 4 vCPUs (AMD EPYC), summing to 8 s.", "HSE06+SOC single point with band energies, 4 runs (20 atoms, 3×3×3 k-mesh, light settings): from 1.9 min (bands at 9 k-points) to 3.9 min (bands at 6 k-points) on 32 vCPUs (Intel Xeon), summing to 11 min.", "BoltzTraP2, band interpolation and Boltzmann transport (20 atoms, 18 bands, 392 irreducible k-points): 8 s on 4 vCPUs (AMD EPYC).", "BoltzTraP2, band interpolation and search for valleys (20 atoms, 18 bands, 392 irreducible k-points): 4 s on 4 vCPUs (AMD EPYC).", "Together these used 8.6 vCPU-hours."]}}